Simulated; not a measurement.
{"formula": "Cu2ZnSiSe4", "space_group": "Pmn2_1", "property": "point defect", "of": {"defect": "Li on Zn's site"}, "method": {"name": "r²SCAN supercell at one k-point, searched from several starting structures in PBEsol, corrected for its size, and set against HSE06's band edges, with the energies of the states that are stable or nearly so from a larger supercell of 160 atoms", "program": "VASP 6.6.1, with our DFT code for the band edges and the permittivity, and pydefect 0.10.1 for the correction", "known_error": "Twenty-four acceptors' levels were 0.26 eV from measured ones on average, and mostly too deep; formation energies were 0.5 eV off for Schottky and Frenkel pairs, nearly all in halides, and a like calculation of neutral oxygen vacancies was 0.8 eV off; those tests had no larger supercell, with which 21 acceptors' error fell from 0.22 to 0.16 eV."}, "notes": ["Charges from +1 to −1 were calculated, in a supercell of 64 atoms whose images lie 12.1 Å apart. There, at one mean-value k-point, away from Γ, VASP relaxed eleven defect structures with PBEsol, and then, with r²SCAN, the best at each charge that the defect held. A relaxation stops, often at its first step in the second functional, once it is predicted to gain under 4 meV more in the first or 8 meV in the second, and that gain is counted. One that runs out of steps may have up to 50 meV left. The size correction (after Kumagai and Oba) uses a static permittivity of 9.5 to 10.4 by axis.", "Only the nearest neighbours are listed, so longer bonds may be left out.", "The remaining notes are on the crystal's structure and ground state.", "r²SCAN puts Cu's and Ag's filled d levels too high, so such a compound's gap is typically 0.6 to 1.1 eV too narrow, and can close."], "caution": "Some of these results are doubtful; see the notes after them.", "structure": {"cell": {"a": 7.738, "b": 6.772, "c": 6.452}, "sites": [["Cu", "4b", 0.2478, 0.1732, 0], ["Zn", "2a", 0, 0.3484, 0.4898], ["Si", "2a", 0, 0.6687, 0.9899], ["Se", "2a", 0, 0.3493, 0.8726], ["Se", "2a", 0, 0.6813, 0.3471], ["Se", "4b", 0.2399, 0.8369, 0.8703]], "relaxed_in": "r²SCAN", "starting_structure": "a calculated one from the Materials Project"}, "values": {"host_band_gap_eV": 1.68, "stable_charges": [0, -1], "transition_levels": [{"charges": "0/-1", "above_valence_band_eV": 0.07, "below_conduction_band_eV": 1.6, "kind": "shallow acceptor"}], "formation_energy_with_fermi_level_at_valence_band_top_eV": {"0": 0.59, "-1": 0.66}, "formation_energy_with_fermi_level_in_mid_gap_eV": -0.17, "growth_for_these_energies": {"favours_the_defect": "most", "chemical_potentials_from_elements_at_0_K_eV": {"Li": -2.01, "Zn": -1.08}, "in_equilibrium_with": ["solid Cu₃SiSe₄ from OQMD", "solid Li₂ZnSiSe₄ (structure by analogy)"]}}, "ground_state": {"method": "r²SCAN", "program": "our DFT code", "energy_above_hull_meV_per_atom": 4, "magnetic_order": "none"}, "notes_on_the_results": {"notes": ["Aligned by the mean electrostatic potential, HSE06's valence-band top lies 0.59 eV below r²SCAN's, and its conduction-band bottom 0.16 eV above r²SCAN's, whose gap is 0.92 eV with the supercell's settings. Unless it is said below, a deep level stays put while those edges move, so its depth changes by that edge's shift.", "With r²SCAN, VASP also relaxed the states that are stable or nearly so in a larger supercell, of 160 atoms whose images lie 15.5 Å apart, and corrected them likewise. That changed their energies by +0.02 eV at −1. The results include those changes, while the structures and any other state's energy are the first cell's. Counting from the valence-band top, the first cell alone gave (0/−1) shallow, about 0.071 eV from the valence-band top by a hydrogen-like model.", "The level (0/−1) is shallow: no deeper state of its hole was found by a search that began in PBEsol, and a hydrogen-like model with a calculated band mass of 0.53 free-electron masses binds it by roughly 0.071 eV.", "At a charge of −1, it has 4 Se at 2.48 to 2.54 Å, where Zn had 4 Se at 2.44 to 2.49 Å.", "These energies put the crystal 4 meV per atom above its competing phases of other formulas, which is within the functional's error, so it is taken as level with them, which narrows the chemical potentials' range or fixes them.", "With the Fermi level less than 1.01 eV below the conduction-band bottom its energy is below zero, so it would form until it had pushed the Fermi level back.", "Another form of this crystal is 4 meV per atom lower, so this one may be unstable to a distortion that this supercell can't hold."]}, "run_times": {"this_property": ["Our DFT code, r²SCAN single point (16 atoms, 36 k-points): 20 s on 4 vCPUs (AMD EPYC).", "Our DFT code, HSE06 single point with band energies (16 atoms, 54 k-points, bands at 3 k-points): 4.3 min on 16 vCPUs (AMD EPYC).", "Our DFT code, r²SCAN single point with band energies (16 atoms, 54 k-points, bands at 4 k-points): 31 s on 4 vCPUs (Intel Xeon).", "Our DFT code, r²SCAN DFPT Γ-point phonons, permittivity and Born charges with their ground state (16 atoms, 72 k-points, further k-points of its own for the field's response): 24 min on 4 vCPUs (Intel Xeon Platinum 8259CL).", "pydefect, finite-size charge corrections, 11 runs: 2 to 3 s each on 4 vCPUs, summing to 23 s.", "Its runs, timed or not, include those on the perfect crystal, and any on an element, but not those behind its hull of competing phases."]}}